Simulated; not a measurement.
{"formula": "ZnMnCl4", "space_group": "P2/m", "property": "Bader charges", "method": {"name": "r²SCAN+U+rVV10 (U = 1.7 eV on Mn), with Bader's analysis of the density", "program": "our DFT code", "known_error": "In our tests on over 100 crystals, our DFT code's and VASP's mean charges of an element differed by 0.01 e in the median, and by about 0.3 e at most, in perchlorates, where our DFT code's match a calculation with all the electrons."}, "notes": ["A Bader charge is not an oxidation state: in a salt it's usually smaller, and in an alloy it also counts how the atoms share the space.", "Our own script averages the atoms' charges, and gives any maximum of the density on a bond between two like atoms of a non-metal or metalloid to those atoms.", "The remaining notes are on the crystal's structure and ground state.", "In our tests on five chlorides and bromides, the gap in r²SCAN with a U was up to 1.5 eV too narrow.", "r²SCAN+U+rVV10 can choose the wrong magnetic order, or give one to a crystal that really has none."], "values": {"mean_charges_e": {"Zn": 1.22, "Mn": 1.45, "Cl": -0.67}, "mean_basin_volumes_Å3": {"Zn": 10.3, "Mn": 11.1, "Cl": 27.5}}, "structure": {"cell": {"a": 6.266, "b": 3.609, "c": 6.173, "beta": 109.65}, "sites": [["Zn", "1a", 0, 0, 0], ["Mn", "1e", 0.5, 0.5, 0], ["Cl", "2m", 0.2454, 0, 0.7619], ["Cl", "2n", 0.2369, 0.5, 0.2355]], "relaxed_in": "r²SCAN+U+rVV10 (U = 1.7 eV on Mn)", "starting_structure": "a calculated one from the Open Quantum Materials Database"}, "ground_state": {"method": "r²SCAN+U+rVV10", "program": "our DFT code", "energy_above_hull_meV_per_atom": 13, "magnetic_order": "antiferromagnetic"}, "run_times": {"this_property": ["Our DFT code, r²SCAN+U+rVV10 single point with Bader charges (12 atoms, 150 k-points, spin-polarised): 24 s on 16 vCPUs (Intel Xeon)."]}}